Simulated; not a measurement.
{"formula": "Ca3BiN", "space_group": "Pm-3m", "property": "surface energy and band edges", "of": {"face": "(1 0 0)", "terminations": ["CaBi, with Ca2N at 2.44 Å beneath it as cut", "Ca2N, with CaBi at 2.44 Å beneath it as cut"]}, "method": {"name": "r²SCAN on a slab", "program": "dft"}, "notes": ["The cut breaks 16.8 Ca–Bi (3.45 Å) and 4.2 Ca–N (2.44 Å) bonds per nm², for the two new faces together.", "The slab's two sides differ, so its energy and stress are their means, and any pair of numbers is in the order of the terminations.", "The slab is bare and stoichiometric. A learned potential (PET-OMat) chose its cut.", "The values leave out spin–orbit coupling.", "The remaining notes are on the crystal's structure and ground state.", "The ground state's two gaps alone don't show whether spin–orbit coupling has inverted the bands.", "Without spin–orbit coupling, the gap in r²SCAN of a compound of Pb, Bi or Po can be far wider than the real one, as it is in PbTe and Bi₂Te₃.", "With spin–orbit coupling a gap in r²SCAN is usually too narrow, unless the bands are inverted, so it needn't be nearer the real one than the gap without."], "caution": "Some of these results are doubtful; see the notes after them.", "structure": {"cell": {"a": 4.885}, "sites": [["Ca", "3c", 0, 0.5, 0.5], ["Bi", "1a", 0, 0, 0], ["N", "1b", 0.5, 0.5, 0.5]], "relaxed_in": "r²SCAN", "starting_structure": "a measured one from the Crystallography Open Database", "slab": {"atoms": 25, "thickness_A": 24.4, "surface_cell": {"a": 4.89, "b": 4.89, "gamma": 90.0}}}, "values": {"mean_surface_energy_J_per_m2": null, "ionisation_energy_eV": null, "electron_affinity_eV": null}, "ground_state": {"method": "r²SCAN", "program": "dft", "energy_above_hull_meV_per_atom": 0, "magnetic_order": "none"}, "notes_on_the_results": {"notes": ["As cut, the slab seems to have an electric field inside, from a polar cut or from charge that passes between its sides, and it wasn't relaxed. Another termination of this face needn't have one. Such a field tilts a slab's levels, and makes its energy depend on its thickness. So its figures are unreliable, and none is given as a value."], "on_the_method": {"known_error": "None applies, since it gives no value."}}, "run_times": {"this_property": ["The learned potential PET-OMat, first guess at the structure, which DFT may not use (5 atoms): 9 s on 4 vCPUs (AMD EPYC).", "The learned potential PET-OMat, screening and relaxations of candidate slabs, 3 runs (at most 128 atoms): from 37 s (1 face) to 77 s (7 faces) on 16 vCPUs, summing to 2.6 min.", "r²SCAN single point, 11 runs: from 6 s (5 atoms, 300 k-points) to 57 s (30 atoms, 10 k-points, cell with vacuum) on 4 vCPUs, summing to 4.9 min.", "r²SCAN single point, 12 runs (cell with vacuum): from 25 s (25 atoms, 30 k-points) to 2.4 min (45 atoms, 60 k-points) on 16 vCPUs (AMD EPYC), summing to 13 min.", "r²SCAN relaxation in a fixed cell, 9 runs (cell with vacuum): from 35 s (25 atoms, 20 k-points, 5 steps) to 2.9 min (45 atoms, 32 k-points, 6 steps) on 16 vCPUs, summing to 12 min.", "r²SCAN single point with band energies, 3 runs (cell with vacuum): from 1.8 min (50 atoms, 18 k-points, bands at 18 k-points) to 3.2 min (90 atoms, 9 k-points, bands at 12 k-points) on 16 vCPUs, summing to 7.6 min.", "r²SCAN single point with band energies, 2 runs (5 atoms, bands at 1 k-point): 6 s (128 k-points) and 6 s (256 k-points) on 4 vCPUs (AMD EPYC).", "HSE06 single point (5 atoms, 128 k-points): 7 s on 16 vCPUs (AMD EPYC).", "HSE06 single point, 3 runs (cell with vacuum): from 8.5 min (25 atoms, 12 k-points) to 19 min (30 atoms, 10 k-points) on 16 vCPUs (AMD EPYC), summing to 40 min.", "HSE06 single point (60 atoms, 4 k-points, cell with vacuum): 32 min on 32 vCPUs (AMD EPYC).", "Together these used 37 vCPU-hours.", "These runs were for 5 cuts of its faces together."]}}